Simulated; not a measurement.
{"formula": "EuHg", "space_group": "Pm-3m", "property": "Bader charges", "method": {"name": "r²SCAN, with Bader's analysis of the density", "program": "our DFT code", "known_error": "In our tests on over 100 crystals, our DFT code's and VASP's mean charges of an element differed by 0.01 e in the median, and by about 0.3 e at most, in perchlorates, where our DFT code's match a calculation with all the electrons."}, "notes": ["A Bader charge is not an oxidation state: in a salt it's usually smaller, and in an alloy it also counts how the atoms share the space.", "Our own script averages the atoms' charges, and gives any maximum of the density on a bond between two like atoms of a non-metal or metalloid to those atoms.", "Electrons between the atoms, as in an electride, count as an atom's unless the density has a maximum there.", "The values leave out spin–orbit coupling.", "The remaining notes are on the crystal's structure and ground state.", "r²SCAN puts Eu's filled 4f levels too high, which narrows the gap of a compound of divalent Eu or closes it, and its volume can be 5% too small.", "r²SCAN can choose the wrong magnetic order in a metal."], "caution": "The crystal's structure or ground state is in some doubt; see the notes after the results.", "structure": {"cell": {"a": 3.859}, "sites": [["Eu", "1a", 0, 0, 0], ["Hg", "1b", 0.5, 0.5, 0.5]], "relaxed_in": "r²SCAN", "starting_structure": "a measured one from the Crystallography Open Database"}, "values": {"mean_charges_e": {"Eu": 1.22, "Hg": -1.22}, "mean_basin_volumes_Å3": {"Eu": 22.2, "Hg": 35.2}}, "ground_state": {"method": "r²SCAN", "program": "our DFT code", "energy_above_hull_meV_per_atom": 0, "magnetic_order": "antiferromagnetic"}, "notes_on_the_results": {"notes": ["The remaining notes are on the crystal's structure and ground state.", "In its magnetic order, a distortion strains the crystal by up to 1.2%, which is averaged out in the structure that is given.", "Spin–orbit coupling takes the ground state's density of states at the Fermi level from 0.69 to 0.82 per eV per atom."]}, "run_times": {"this_property": ["Our DFT code, r²SCAN single point with Bader charges (4 atoms, 1,782 k-points, spin-polarised): 1.8 min on 4 vCPUs (AMD EPYC)."]}}